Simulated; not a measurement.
{"material": "amorphous SiO₂/largely crystalline HfO₂ with an oxide layer of 50% Al and 50% Mg, at 3.6×10¹⁴ cations/cm²", "family": "thinner and thicker dipole layers between amorphous silica and largely crystalline hafnia", "design": {"dopant": "Mg", "codopant": "Al", "share": 50, "cations": 4}, "added_cations_1e14_per_cm2": {"Al": 1.81, "Mg": 1.81}, "method": "Learned potentials made this structure. NEP89 quenched the two films, and PET-MAD relaxed them, and then, with every mass set to 25 u, melted the middle of the stack at 5000 K, held it at 3200 K for 4.5 ps, cooled it to 1400 K in 9 ps and then to 100 K, and relaxed it. r²SCAN at 500 eV (PAW, Γ point, dipole correction) then relaxed it for up to 12 steps, towards 0.12 eV/Å. Atoms tagged 0 stayed where the potentials put them, and those tagged 2 moved as one body. The undoped stacks' and crystalline oxides' values were calculated beforehand in the DFT code, with the same PAW files. A threshold shift is the vacuum step of a blank, which is the same stack with a layer of HfO₂, less this stack's. The blank's layer has as many cations as this one. What HSE06 adds to the blank is taken from a blank with eight. No cell was tested for whether bonds still join the silica to the hafnia.", "check_against_measurements": "At this dose the method failed its check. With La, Al and Y, mean shifts from the blank were 0.165 V off, where predicting no shift gives 0.166, though the three came out in the measured order. From the stack with no layer, which wasn't the check's zero, they were 0.05 V off. The measured values were interpolated or scaled from other doses, and the other elements and quantities are unchecked at this one. Measured with Al alone, in other stacks: +40 mV for each 10¹⁴/cm² (Suarez-Segovia et al., IEEE Electron Device Letters), and +0.12 V for 0.56 nm of its oxide (Zheng et al., IEEE Transactions on Electron Devices, 2022). Measured with Mg alone, in other stacks: −0.2 V (Ritzenthaler et al., ICICDT 2015) and −0.5 V (Sato et al., VLSI Symposium 2008), both at unknown doses.", "limits": "There is no silicon channel, gate metal or fixed charge, and the layer was put at the interface by hand. The potentials have no explicit long-range electrostatics. PET-MAD's energies favour large dipoles more than r²SCAN's do, so it probably exaggerates differences between layers. The slab's free faces can set its gap. The melt's height is fixed by an assumed volume for each oxide, which the added thickness mostly repeats.", "note": "This is one small glass. Its step scatters from glass to glass by 0.6 to 1.2 V, depending on the layer, so only the mean of many is a prediction. A state's shares are as the DFT code divides it among the atoms, and another division would give other shares.", "zero_of_the_shifts": "The blank only adds HfO₂ to HfO₂, which should shift nothing, yet its vacuum step lies 0.21 ± 0.05 V from that of the stack with no layer, for an unknown cause. So the zero of these shifts is unsure by about that much, and those from the blank were mostly more negative than the measured ones. This layer's mean shift is negative from the blank and positive from the stack with no layer, so the calculation doesn't show which way it moves a threshold.", "threshold_shift_of_all_cells_V": {"mean": -0.054, "standard_error": 0.075, "cells": 126, "mean_from_the_stack_with_no_layer": 0.156}, "r2SCAN": {"vacuum_step_hafnia_less_silica_eV": -0.576, "slab_gap_eV": 3.931, "highest_filled_state_shares": {"O": 0.95, "Si": 0.0, "Hf": 0.04, "Al": 0.0, "Mg": 0.0}, "lowest_empty_state_shares": {"O": 0.49, "Si": 0.0, "Hf": 0.51, "Al": 0.0, "Mg": 0.0}, "threshold_shift_V": -0.815, "largest_force_left_eV_per_angstrom": 0.214, "dopants": {"Al": {"effective_coordination_number": 3.92, "oxygen_bond_angstrom": 1.762, "share_of_its_oxygens_on_Si": 0.38, "share_of_its_oxygens_on_Hf": 0.88}, "Mg": {"effective_coordination_number": 4.21, "oxygen_bond_angstrom": 2.005, "share_of_its_oxygens_on_Si": 0.67, "share_of_its_oxygens_on_Hf": 0.78}}, "Si_O_Si_bridges": 41, "oxygens_on_one_Si": 14, "O_O_bonds": 0}, "structure_from_the_learned_potentials": {"cell_angstrom": [10.5, 10.5, 28.0], "elements": "O O O O O O O O O O Si O O Si O Si O Si Si Si O O Si O Si Si O O O O O O O O O Si Si Si Si O O O O Si Si Si Si O O O O O O Si O Si Si Si O Si Si O O O Si O O O O O O O O O Hf O O Hf O O O O Hf Hf O Hf Hf O O O O O O O Hf Hf Hf O O O Hf O O O O Hf O O O O O Hf Hf O O O O Hf O O O Hf Hf O O Hf Hf O O O Hf O Hf O O Hf Hf O Hf O Hf O O O O O O Al Mg Al O O Mg", "tags": "111111010110011001101100110001111110100000001100101011010100010101000000212212122222111121121111122112211112221212222211212122112222211111212211111111111", "positions_angstrom": [[2.947, 5.534, 12.506], [4.709, 5.637, 16.719], [9.999, 10.176, 11.297], [1.632, 0.527, 10.057], [10.066, 4.478, 11.259], [0.613, 3.666, 13.758], [4.453, 9.65, 7.127], [1.748, 10.247, 12.869], [8.537, 1.467, 6.678], [8.855, 6.764, 11.393], [3.629, 4.436, 11.373], [7.376, 3.233, 5.365], [0.946, 4.693, 7.367], [4.055, 4.357, 16.052], [5.688, 0.246, 11.038], [6.876, 3.673, 9.289], [5.668, 2.308, 6.89], [5.838, 0.482, 12.628], [1.73, 2.087, 10.592], [7.638, 4.477, 6.406], [7.594, 4.662, 10.345], [6.974, 2.113, 9.772], [7.037, 1.801, 6.151], [3.736, 7.984, 9.186], [3.03, 9.581, 13.594], [0.121, 10.352, 9.829], [4.227, 7.091, 6.779], [0.634, 2.072, 6.959], [2.06, 8.692, 7.26], [10.482, 8.285, 12.935], [5.133, 4.253, 11.892], [3.553, 5.37, 10.017], [5.902, 2.017, 13.308], [0.53, 2.144, 11.658], [9.938, 5.89, 13.671], [10.15, 5.696, 7.391], [9.285, 7.178, 12.935], [1.544, 3.213, 7.696], [5.978, 0.838, 9.538], [6.539, 0.26, 5.774], [0.088, 8.867, 9.093], [5.784, 6.479, 8.756], [7.687, 3.846, 7.904], [4.573, 2.698, 8.016], [4.084, 6.815, 12.7], [4.521, 6.689, 9.796], [0.469, 8.68, 7.511], [9.09, 5.178, 6.266], [4.932, 7.063, 11.32], [5.279, 3.87, 8.931], [4.462, 10.473, 13.453], [10.352, 9.984, 6.735], [2.957, 2.948, 11.299], [0.148, 9.894, 12.765], [9.738, 0.863, 8.866], [10.22, 3.317, 12.4], [5.798, 6.813, 7.149], [9.032, 5.447, 10.434], [4.536, 1.378, 8.972], [9.944, 0.983, 7.265], [3.575, 8.362, 7.597], [8.114, 7.716, 13.932], [6.461, 5.6, 6.32], [2.532, 4.578, 15.528], [6.073, 9.755, 6.99], [4.914, 3.736, 14.8], [9.519, 5.755, 8.884], [6.605, 8.215, 6.838], [3.15, 3.108, 7.356], [6.627, 10.364, 8.406], [1.504, 2.949, 9.284], [10.481, 7.232, 6.994], [4.626, 1.284, 20.817], [10.422, 9.088, 15.905], [1.123, 8.005, 22.207], [1.121, 9.259, 20.624], [1.265, 3.581, 17.566], [6.372, 5.42, 21.106], [7.198, 10.426, 13.238], [1.126, 6.534, 20.819], [6.372, 4.046, 22.577], [8.12, 9.261, 20.624], [9.873, 5.422, 21.107], [4.625, 2.753, 22.208], [4.752, 0.504, 16.861], [1.088, 2.014, 18.734], [8.293, 1.351, 14.202], [0.193, 5.521, 16.052], [8.123, 6.536, 20.817], [6.46, 2.806, 18.524], [10.032, 5.574, 18.959], [1.126, 4.008, 20.627], [8.448, 4.196, 17.207], [6.358, 5.85, 18.979], [1.597, 9.44, 16.693], [1.268, 2.735, 15.646], [9.057, 4.645, 15.228], [2.875, 1.606, 22.634], [2.873, 4.047, 22.585], [7.331, 4.66, 14.06], [8.2, 6.01, 18.22], [9.868, 1.607, 22.634], [2.875, 6.857, 22.635], [2.814, 1.818, 14.8], [6.172, 0.23, 18.911], [8.626, 8.301, 16.042], [8.773, 7.837, 17.942], [6.372, 9.297, 22.582], [8.124, 1.289, 20.808], [4.623, 6.536, 20.815], [9.616, 2.602, 15.59], [9.871, 0.171, 21.108], [4.81, 1.73, 18.601], [6.372, 6.855, 22.634], [9.873, 6.857, 22.633], [4.629, 9.26, 20.622], [4.62, 4.008, 20.626], [2.873, 0.171, 21.107], [4.912, 8.332, 17.782], [7.095, 1.786, 15.826], [1.122, 1.284, 20.824], [4.587, 6.59, 18.463], [4.625, 8.005, 22.206], [1.252, 1.025, 16.927], [2.873, 9.298, 22.576], [8.123, 2.755, 22.203], [4.694, 1.678, 15.243], [2.865, 1.051, 19.047], [8.123, 4.013, 20.621], [6.378, 1.604, 22.631], [8.122, 8.006, 22.208], [9.872, 4.049, 22.578], [6.375, 0.168, 21.106], [7.175, 9.53, 16.339], [4.121, 2.963, 16.949], [1.15, 5.765, 17.831], [8.073, 2.309, 17.586], [7.912, 6.315, 16.116], [1.123, 2.757, 22.211], [2.807, 9.403, 15.173], [2.874, 5.419, 21.111], [9.868, 9.298, 22.579], [9.669, 1.55, 18.673], [2.886, 5.577, 18.933], [1.763, 7.659, 17.541], [4.973, 6.472, 13.935], [8.786, 2.768, 12.908], [5.872, 9.723, 17.483], [1.393, 5.472, 14.091], [5.948, 3.86, 13.356], [3.17, 8.127, 12.917], [9.888, 0.253, 13.894], [6.698, 6.464, 14.567]]}, "structure_after_r2SCAN": {"cell_angstrom": [10.5, 10.5, 28.0], "elements": "O O O O O O O O O O Si O O Si O Si O Si Si Si O O Si O Si Si O O O O O O O O O Si Si Si Si O O O O Si Si Si Si O O O O O O Si O Si Si Si O Si Si O O O Si O O O O O O O O O Hf O O Hf O O O O Hf Hf O Hf Hf O O O O O O O Hf Hf Hf O O O Hf O O O O Hf O O O O O Hf Hf O O O O Hf O O O Hf Hf O O Hf Hf O O O Hf O Hf O O Hf Hf O Hf O Hf O O O O O O Al Mg Al O O Mg", "tags": "111111010110011001101100110001111110100000001100101011010100010101000000212212122222111121121111122112211112221212222211212122112222211111212211111111111", "positions_angstrom": [[2.998, 5.426, 12.482], [4.553, 5.397, 16.516], [10.019, 10.166, 11.299], [1.656, 0.494, 9.996], [9.986, 4.356, 11.182], [0.41, 3.575, 13.682], [4.453, 9.65, 7.127], [1.781, 10.18, 12.803], [8.537, 1.467, 6.678], [8.894, 6.747, 11.31], [3.673, 4.382, 11.317], [7.376, 3.233, 5.365], [0.946, 4.693, 7.367], [3.975, 4.09, 15.874], [5.654, 0.094, 10.93], [6.876, 3.673, 9.289], [5.668, 2.308, 6.89], [5.818, 0.316, 12.506], [1.78, 2.043, 10.553], [7.638, 4.477, 6.406], [7.557, 4.684, 10.328], [6.964, 2.114, 9.793], [7.037, 1.801, 6.151], [3.736, 7.984, 9.186], [3.022, 9.444, 13.534], [0.128, 10.347, 9.823], [4.227, 7.091, 6.779], [0.634, 2.072, 6.959], [2.06, 8.692, 7.26], [10.612, 8.169, 12.813], [5.187, 4.204, 11.795], [3.54, 5.353, 9.982], [5.826, 1.868, 13.08], [0.591, 2.08, 11.624], [9.948, 5.829, 13.559], [10.15, 5.696, 7.391], [9.355, 7.136, 12.834], [1.544, 3.213, 7.696], [5.978, 0.838, 9.538], [6.539, 0.26, 5.774], [0.088, 8.867, 9.093], [5.784, 6.479, 8.756], [7.687, 3.846, 7.904], [4.573, 2.698, 8.016], [4.086, 6.746, 12.669], [4.51, 6.674, 9.782], [0.469, 8.68, 7.511], [9.09, 5.178, 6.266], [4.948, 7.012, 11.299], [5.279, 3.87, 8.931], [4.476, 10.287, 13.358], [10.352, 9.984, 6.735], [3.022, 2.884, 11.232], [0.202, 9.781, 12.729], [9.738, 0.863, 8.866], [10.122, 3.169, 12.286], [5.798, 6.813, 7.149], [9.015, 5.411, 10.402], [4.536, 1.378, 8.972], [9.944, 0.983, 7.265], [3.575, 8.362, 7.597], [8.209, 7.729, 13.802], [6.461, 5.6, 6.32], [2.466, 4.282, 15.319], [6.073, 9.755, 6.99], [4.904, 3.567, 14.628], [9.519, 5.755, 8.884], [6.605, 8.215, 6.838], [3.15, 3.108, 7.356], [6.627, 10.364, 8.406], [1.504, 2.949, 9.284], [10.481, 7.232, 6.994], [4.451, 0.656, 20.396], [10.743, 8.733, 16.234], [0.949, 7.377, 21.786], [0.946, 8.631, 20.203], [1.111, 3.306, 17.345], [6.198, 4.793, 20.686], [7.176, 10.251, 13.085], [0.951, 5.906, 20.398], [6.197, 3.418, 22.156], [7.945, 8.633, 20.203], [9.698, 4.794, 20.686], [4.451, 2.126, 21.788], [4.791, 0.204, 16.507], [0.943, 1.642, 18.405], [8.291, 1.103, 14.106], [0.223, 5.409, 15.902], [7.948, 5.909, 20.396], [6.313, 2.376, 18.222], [9.838, 5.208, 18.609], [0.952, 3.38, 20.206], [8.203, 4.045, 16.921], [6.153, 5.543, 18.634], [1.978, 9.244, 16.85], [1.221, 2.487, 15.415], [9.049, 4.521, 15.063], [2.7, 0.978, 22.214], [2.698, 3.419, 22.164], [7.364, 4.565, 13.861], [8.007, 5.862, 17.978], [9.694, 0.98, 22.213], [2.701, 6.23, 22.214], [2.78, 1.654, 14.496], [6.034, -0.207, 18.598], [8.864, 8.2, 15.938], [8.678, 7.68, 17.801], [6.198, 8.67, 22.161], [7.949, 0.661, 20.387], [4.449, 5.908, 20.394], [9.504, 2.405, 15.44], [9.696, -0.457, 20.687], [4.716, 1.32, 18.298], [6.197, 6.227, 22.213], [9.699, 6.229, 22.212], [4.455, 8.632, 20.201], [4.446, 3.381, 20.205], [2.698, -0.456, 20.686], [5.22, 7.962, 17.223], [6.966, 1.676, 15.54], [0.948, 0.656, 20.403], [4.363, 6.476, 18.147], [4.45, 7.377, 21.786], [1.205, 0.819, 16.577], [2.699, 8.67, 22.155], [7.949, 2.127, 21.782], [4.653, 1.495, 14.972], [2.631, 0.161, 18.536], [7.949, 3.385, 20.2], [6.203, 0.976, 22.21], [7.948, 7.378, 21.787], [9.697, 3.421, 22.157], [6.201, -0.459, 20.685], [7.518, 9.608, 16.115], [4.007, 2.656, 16.723], [1.098, 5.484, 17.701], [7.985, 2.144, 17.274], [8.02, 6.246, 15.88], [0.949, 2.129, 21.79], [2.848, 9.24, 15.106], [2.7, 4.791, 20.69], [9.694, 8.671, 22.158], [9.556, 1.275, 18.308], [2.825, 5.002, 18.603], [2.297, 7.312, 17.549], [5.008, 6.517, 13.9], [8.732, 2.468, 12.718], [6.016, 9.463, 17.05], [1.352, 5.343, 14.036], [5.99, 3.695, 13.229], [3.1, 8.012, 12.81], [9.914, -0.029, 13.958], [6.787, 6.44, 14.36]]}, "run_times": ["melt and quench of 2 cells with the learned potential PET-MAD, 64 runs (153 atoms): 1,910 to 5,342 s each on 4 vCPUs (AMD EPYC, Intel Xeon).", "r²SCAN relaxation, 128 runs (153 atoms): 105 to 599 s each on 16 vCPUs (AMD EPYC, Intel Xeon).", "HSE06 single point, 3 runs (153 atoms): 315 to 392 s each on 16 vCPUs (AMD EPYC)."]}